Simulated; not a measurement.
{"formula": "LiAgNpCl6", "space_group": "P-31c", "property": "magnetic ground state among collinear orders", "method": {"name": "r²SCAN+rVV10", "program": "dft", "known_error": "On compounds of Ce, Yb and the actinides in our tests, it told rightly whether a magnet has a net moment or is an antiferromagnet in 29 of 41, and gave moments to 30 of 43 that have no magnetic order."}, "notes": ["The moments are spins alone, and a site's is that within a sphere whose radius is about 0.4 of its atom's shortest bond.", "The values with spin–orbit coupling rest on a further run, with no atom moved and the spins started along c. All the others leave it out. A small change in an actinide's spin doesn't show that the coupling matters little.", "A partly filled 5f shell has several states in r²SCAN, and a calculation can end in one that is up to 0.1 eV per atom above the lowest, with another gap and another ranking of the magnetic orders.", "The moments on neptunium are the spins alone, without the orbital moment, which opposes the spin and is usually as large or larger. The real moments on neptunium, and their order, may be quite different, or they may vanish.", "r²SCAN puts the filled 5f levels of neptunium too high and the empty ones too low, so the real gap may be much wider than r²SCAN's, as it was by 1.5 to 2 eV in our tests of three dioxides.", "With spin–orbit coupling a gap in r²SCAN+rVV10 is usually too narrow, so it needn't be nearer the real one than the gap without."], "caution": "Some of these results are doubtful; see the notes after them.", "values": {"magnetic_order": "antiferromagnetic", "kind_of_order_is_decided_in_this_method": true, "net_moment_μB_per_formula_unit": 0.0, "site_moments_μB": {"Np": [2.87, -2.87]}, "with_spin_orbit": {"sizes_of_spin_moments_μB": {"Np": 2.72}}, "without_it_on_the_same_k_points": {"sizes_of_spin_moments_μB": {"Np": 2.87}}, "list_of_orders_from_another_structure_or_filling": [{"order": "the ground state's order (spins opposed in 2/3 of the Np–Np pairs at 6.49 Å and half at 7.07 Å)", "energy_meV_per_magnetic_atom": -562}, {"order": "spins opposed in 2/3 of the Np–Np pairs at 6.49 Å and 2/3 at 7.07 Å", "energy_meV_per_magnetic_atom": -562}, {"order": "spins opposed in 2/3 of the Np–Np pairs at 6.49 Å and 1/3 at 7.07 Å", "energy_meV_per_magnetic_atom": -388}, {"order": "spins opposed in none of the Np–Np pairs at 6.49 Å and all at 7.07 Å", "energy_meV_per_magnetic_atom": -274}, {"order": "parallel spins", "energy_meV_per_magnetic_atom": 0}]}, "structure": {"cell": {"a": 6.514, "c": 11.938}, "sites": [["Li", "2c", "1/3", "2/3", 0.25], ["Ag", "2b", 0, 0, 0], ["Np", "2d", "2/3", "1/3", 0.25], ["Cl", "12i", 0.0069, 0.3501, 0.1276]], "relaxed_in": "r²SCAN+rVV10", "starting_structure": "a calculated one from the Alexandria database"}, "ground_state": {"method": "r²SCAN+rVV10", "program": "dft", "energy_above_hull_meV_per_atom": 0}, "notes_on_the_results": {"notes": ["By their coarse meshes of k-points, the list's energies can be several meV off.", "Spins are opposed in 2/3 of the Np–Np pairs at 6.51 Å and in half at 7.06 Å. With its spins parallel, the net moment is 3.00 μB per formula unit, which counts the spin outside the spheres too.", "This is the lowest state found from nine collinear starts. The list's distances and energies, per Np, are from rougher runs with fewer k-points, on the structure to which parallel spins first relaxed. With the full k-points, this state lies 13.5 meV per Np below parallel spins. The list leaves out further states, from +7.3 up. In the list, the states at −274 and 0 are metals.", "The starting structure's symmetry leaves electrons in a partly filled degenerate level, which this order's lower symmetry splits. Parallel spins weren't found with the same distortion, so the small difference between the two may hold more than a coupling of the spins.", "Spin–orbit coupling, which the search of orders leaves out, splits an f shell's levels by itself, so the real crystal may gain nothing by distorting.", "The list is from before parallel spins gained 556 meV per Np, so its differences hold much of that gain, and aren't couplings of the spins.", "The ground state's band edges weren't searched for again with spin–orbit coupling, so its gap with that may be too wide."]}}